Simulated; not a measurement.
{"what": "The least recoil energy that knocks HfCl off a surface, as in sputtering and in the ion step of plasma atomic layer etching", "surface": "a rearranged form of bare monoclinic HfO₂(001), then modified (O replaced by 2 Cl: 6 in the cell, or 5.7 per nm²)", "kick": "It's given to the group HfCl, led by its Hf, along the outward normal. All its atoms get the same velocity, whereas a real collision usually hits one. Of a recoil of the Hf alone, only 83% would be the motion of the group as a whole, so its threshold could be quite different.", "series": "Other records change the material, its ending, the modifier, its coverage, the kicked atoms or the angle.", "method": "Born–Oppenheimer molecular dynamics in plane-wave PAW DFT, with r²SCAN in VASP, a cutoff of 400 eV and no dipole correction. It has Γ alone, Gaussian smearing of 0.08 eV, whose free energy it follows, and the PAW files Cl, Hf_pv and O.", "search": "The kicked atoms are given one common velocity, and the rest start still, at 0 K. Velocity Verlet moves them on VASP's forces, with no thermostat and a time step that keeps each move under about 0.1 Å. As bonds stretch, the electrons are solved again from spin-polarised starts, and a lower state is taken. A trial near the threshold then goes back to about where that state became the lower. The energy that it still gains is added to the outward motion of the kicked atoms and their ligands. A trial ends once the leading atom has turned back, or has come clear, with whatever it carries, by 2.5 Å more than the covalent radii's sum and at least 4 Å, or by 0.8 Å less once it's over the whole slab and pulled by under 0.2 eV/Å. One that does neither in 1.6 ps or 700 steps, or that nears the slab's next image, counts as not leaving. One that is clear counts as leaving if it has energy to spare. That is its kinetic energy along the normal, less the binding that remains and the numerical drift of the total energy, of which a hot molecule, or one with atoms that weren't kicked, is charged only its rise's share. The binding comes from the slab and the fragment calculated apart, each neutral and as it stands. Kicks are tried until one that takes it off and one that doesn't lie within 6%. That assumes that a stronger kick never does less, which can fail where the atom runs into others or can take them with it. Where that seemed likely, a weaker kick was tried too.", "limits": "This is one site and one direction, and counts only the first flight. What leaves is taken to be neutral, and the electrons stay in their lowest state that was found. Their total spin is free to change, which a real flight may be too quick for, and would then cost more. There are no vibrations, which would spread the threshold, and no spin–orbit coupling, which would lower it for a heavy open-shell atom. It isn't the ion energy at which sputtering begins, since an ion passes on only part of its energy, and that has to be turned outwards.", "check_against_measurements": "Three thresholds in r²SCAN were checked against electron-beam damage. A threshold's largest part is the energy to free an atom, which was checked by 24 elements' cohesive energies, without zero-point or spin–orbit terms. In r²SCAN those are a mean of 0.36 eV (6%) off, and the differences between elements 0.51 eV (25%), of which 94% have the right sign. The three thresholds meet the marks that were set beforehand, and those differences miss theirs, of 20%. Neither check has a surface of this sort, so it's unchecked.", "slab": "Hf₃₂Cl₁₂O₅₈, over 106 Å². The slab was cut from the bulk crystal, with 4 trilayers, of which the lowest is held. Its back is bare and relaxed. All that, and any count in its name, describes the surface as it was first made. A further search with nothing added, on learned potentials and then in DFT, found a rearranged form, which is the start here. Its energy against the first, in eV a cell, is -0.35 in r²SCAN+rVV10, -0.07 in RPBE and -0.15 in rev-vdW-DF2. Back bonds broken: 2 Hf–O. New ones: 2 Hf–O. A real surface needn't have this form. The modified layer is the lowest, in r²SCAN+rVV10 in our DFT code, of those that learned potentials proposed after 13,010 trial structures. A plasma leaves a layer that is less ordered, and often thicker. Its lattice is r²SCAN+rVV10's, from our DFT code. Its free atoms were relaxed in r²SCAN in VASP, to a largest force of 0.04 eV/Å.", "threshold_in_r²SCAN": {"eV": 10.2, "between_eV": [10.06, 10.42], "found": "as the middle of those two kicks, to within 1.8%", "the_Hf_leaves_just_above_it_as": "HfCl₂O"}, "the_kicked_atoms": {"about": "In r²SCAN, before the kick. Bonds are judged by distance, up to 1.25 times the covalent radii's sum, but none is counted between a compound's cations, and only one for an H on a non-metal. Bader's charges scatter by about 0.1 e between like atoms.", "kicked_mass_Da": 213.9, "depth_of_the_Hf_under_the_highest_atom_Å": 2.26, "bonds_to_the_rest_Å": {"Hf–O": [1.92, 2.15], "Hf–Cl": [2.51, 2.51, 2.55]}, "bonds_within_the_group_Å": {"Hf–Cl": [2.33]}, "Bader_charges_e": {"the_kicked_Hf": 2.47, "the_whole_group": 1.86, "mean_of_the_atoms_that_hold_it": {"Cl": -0.66, "O": -1.25}}, "the_slab's_gap_on_these_k_points_eV": 4.28}, "frozen_removal_energy": {"about": "The energy to take the kicked atoms far away with every atom frozen, theirs and the slab's, as single points on the r²SCAN structure. The slab and the free atoms are each neutral, and each the lowest that a few starting spins led to. The other methods start from r²SCAN's electronic states, and only rVV10 has long-range dispersion. Nothing relaxes, so it's more than a desorption energy.", "eV": {"r²SCAN": 17.61, "r²SCAN+rVV10": 17.94, "PBEsol": 17.39, "RPBE": 15.64, "HSE06": 17.64}, "the_methods": "agree that it costs energy", "spread_eV": 2.3, "spread_%_of_r²SCAN's": 13.0, "moments_in_r²SCAN_μB": {"free HfCl": 1, "the slab that is left": 2.99}}, "trials_in_r²SCAN": [{"kick_eV": 10.06, "outcome": "the Hf turned back", "after_fs": 1104, "steps_calculated": 389, "highest_rise_of_the_group's_centre_Å": 4.73, "drift_of_the_total_energy_%_of_the_kick": 16.1}, {"kick_eV": 10.42, "outcome": "HfCl₂O leaves", "after_fs": 1003, "steps_calculated": 360, "highest_rise_of_the_group's_centre_Å": 5.75, "binding_that_remains_eV": -0.03, "spare_eV": 0.06, "drift_of_the_total_energy_%_of_the_kick": 14.8}, {"kick_eV": 10.79, "outcome": "HfCl₂O leaves", "after_fs": 514, "steps_calculated": 185, "highest_rise_of_the_group's_centre_Å": 4.45, "binding_that_remains_eV": 0.04, "spare_eV": 0.08, "drift_of_the_total_energy_%_of_the_kick": 7.8}, {"kick_eV": 11.57, "outcome": "HfCl₂O leaves", "after_fs": 367, "steps_calculated": 137, "highest_rise_of_the_group's_centre_Å": 4.57, "binding_that_remains_eV": 0.02, "spare_eV": 0.6, "drift_of_the_total_energy_%_of_the_kick": 4.7}, {"kick_eV": 12.98, "outcome": "HfCl₂O leaves", "after_fs": 257, "steps_calculated": 105, "highest_rise_of_the_group's_centre_Å": 4.21, "kinetic_energy_along_the_normal_eV": 1.86, "binding_that_remains_eV": 0.22, "spare_eV": 1.48, "drift_of_the_total_energy_%_of_the_kick": 2.8}, {"kick_eV": 16.76, "outcome": "HfCl₂O leaves", "after_fs": 172, "steps_calculated": 84, "highest_rise_of_the_group's_centre_Å": 3.94, "kinetic_energy_along_the_normal_eV": 4.59, "binding_that_remains_eV": 0.19, "spare_eV": 4.27, "drift_of_the_total_energy_%_of_the_kick": 1.6}, {"kick_eV": 24.96, "outcome": "HfCl₂O leaves", "after_fs": 136, "steps_calculated": 66, "highest_rise_of_the_group's_centre_Å": 4.3, "kinetic_energy_along_the_normal_eV": 8.93, "binding_that_remains_eV": 0.09, "spare_eV": 8.68, "gained_by_changes_of_spin_state_eV": 0.08, "drift_of_the_total_energy_%_of_the_kick": 0.9}], "the_slowest_flight_that_left": {"about": "In r²SCAN, after the kick of 10.42 eV. The rise, the kinetic energy and the pull are along the normal, for the centre of mass of the kicked atoms with any ligands that hung on them, less any that have broken away. Their moment is that within the PAW spheres, which hold only part of it.", "columns": ["fs", "rise_Å", "kinetic_energy_eV", "the_cell's_potential_energy_eV", "pull_back_eV_per_Å", "moment_μB"], "rows": [[17.04, 0.51, 8.83, 1.42, 5.33, 0.0], [38.04, 1.04, 5.43, 3.79, 7.09, 0.0], [63.63, 1.5, 2.49, 5.58, 2.47, 0.0], [103.21, 2.0, 0.92, 6.85, 2.52, 0.0], [161.8, 2.5, 0.74, 6.29, 1.3, 0.0], [239.96, 3.0, 0.33, 7.12, 2.47, 0.0], [344.74, 3.51, 0.35, 7.2, 2.67, 0.0], [553.18, 4.0, 0.05, 8.32, -0.09, 0.0], [734.17, 4.51, 0.29, 7.68, 0.59, 0.0], [863.11, 5.01, 0.13, 7.96, -1.17, 0.0], [960.09, 5.51, 0.37, 8.1, 3.11, 0.0]], "hardest_pull_eV_per_Å": 7.21, "at_a_rise_of_Å": 1.17, "as_HfCl₂O_comes_clear": {"angle_from_the_normal_deg": 37, "kinetic_energy_of_its_sideways_motion_eV": 0.17, "kinetic_energy_of_its_rotation_and_vibration_eV": 1.03, "kinetic_energy_of_the_slab_eV": 2.31, "largest_move_of_an_atom_of_the_slab_Å": 1.38}}, "tests_of_the_method": {"The frozen removal energy in r²SCAN on a shifted 2×2 mesh": {"eV": 17.61, "difference_eV": -0.01, "difference_%": 0.0}}, "structure": {"about": "In Å, with atoms counted from 0.", "cell": [[10.179, 0.0, 0.0], [0.0, 10.368, 0.0], [0.0, 0.0, 27.5]], "symbols": ["O", "O", "O", "O", "O", "O", "O", "O", "Hf", "Hf", "Hf", "Hf", "Hf", "Hf", "Hf", "Hf", "O", "O", "O", "O", "O", "O", "O", "O", "O", "O", "O", "O", "O", "O", "O", "O", "Hf", "Hf", "Hf", "Hf", "Hf", "Hf", "Hf", "Hf", "O", "O", "O", "O", "O", "O", "O", "O", "O", "O", "O", "O", "O", "O", "O", "O", "Hf", "Hf", "Hf", "Hf", "Hf", "Hf", "Hf", "Hf", "O", "O", "O", "O", "O", "O", "O", "O", "O", "O", "O", "O", "O", "O", "Hf", "Hf", "Hf", "Hf", "Hf", "Hf", "Hf", "Hf", "O", "O", "O", "O", "Cl", "Cl", "Cl", "Cl", "Cl", "Cl", "Cl", "Cl", "Cl", "Cl", "Cl", "Cl"], "positions": [[4.043, 3.686, 2.0], [4.043, 8.87, 2.0], [9.132, 3.686, 2.0], [9.132, 8.87, 2.0], [1.29, 1.035, 2.263], [1.29, 6.219, 2.263], [6.38, 1.035, 2.263], [6.38, 6.219, 2.263], [2.806, 4.949, 2.895], [2.806, 10.134, 2.895], [7.896, 4.949, 2.895], [7.896, 10.134, 2.895], [0.106, 2.399, 3.099], [0.106, 7.583, 3.099], [5.196, 2.399, 3.099], [5.196, 7.583, 3.099], [1.55, 3.67, 3.667], [1.55, 8.854, 3.667], [6.64, 3.67, 3.667], [6.64, 8.854, 3.667], [3.633, 1.3, 3.998], [3.633, 6.484, 3.998], [8.723, 1.3, 3.998], [8.723, 6.484, 3.998], [3.918, 3.975, 4.586], [3.916, 9.164, 4.567], [9.013, 3.98, 4.566], [9.024, 9.165, 4.569], [0.887, 1.582, 4.978], [0.859, 6.782, 5.004], [5.947, 1.615, 4.997], [5.953, 6.789, 5.008], [2.478, 2.799, 5.454], [2.474, 7.984, 5.45], [7.571, 2.797, 5.445], [7.58, 7.984, 5.438], [4.754, 0.219, 5.812], [4.774, 5.396, 5.844], [9.875, 0.217, 5.833], [9.833, 5.396, 5.815], [1.224, 4.157, 6.288], [1.224, 9.319, 6.34], [6.356, 4.164, 6.289], [6.356, 9.392, 6.218], [3.17, 1.275, 6.774], [3.163, 6.45, 6.716], [8.28, 1.272, 6.73], [8.288, 6.452, 6.707], [3.577, 3.79, 7.132], [3.568, 8.983, 7.094], [8.721, 3.808, 7.114], [8.695, 8.974, 7.108], [0.474, 1.037, 7.65], [0.454, 6.172, 7.732], [5.517, 0.946, 7.66], [5.487, 6.095, 7.71], [2.066, 4.931, 8.045], [2.088, 10.133, 8.127], [7.195, 4.93, 8.1], [7.168, 10.129, 8.028], [4.255, 2.324, 8.472], [4.267, 7.579, 8.447], [9.363, 2.378, 8.476], [9.402, 7.577, 8.454], [0.794, 3.606, 9.004], [0.662, 9.04, 9.042], [5.85, 3.565, 8.912], [5.989, 8.662, 8.758], [2.669, 1.343, 9.485], [2.79, 6.387, 9.322], [7.795, 1.279, 9.332], [7.786, 6.538, 9.244], [3.265, 3.856, 9.706], [3.478, 9.262, 9.609], [8.228, 3.799, 9.651], [8.3, 9.103, 9.643], [5.129, 1.509, 10.259], [0.078, 1.43, 10.364], [1.612, 2.778, 10.65], [6.982, 9.752, 13.216], [6.812, 2.647, 10.441], [6.787, 7.859, 10.466], [4.105, 0.017, 11.106], [3.639, 5.488, 10.888], [9.884, -0.511, 10.761], [11.492, 5.059, 13.498], [1.903, 4.662, 11.619], [5.04, 6.888, 10.357], [5.927, -0.845, 11.36], [8.648, 9.792, 12.257], [5.643, 4.421, 11.934], [7.562, 9.727, 15.477], [10.072, 3.172, 12.87], [9.987, -3.247, 11.009], [3.189, 2.057, 12.459], [6.989, 7.253, 12.954], [11.915, -0.742, 12.138], [10.035, 6.574, 14.448], [13.416, 6.677, 13.111], [4.49, 9.893, 13.729], [7.017, 12.245, 12.905], [2.395, 4.043, 15.25]], "held_atoms": [0, 1, 2, 3, 4, 5, 6, 7, 8, 9, 10, 11, 12, 13, 14, 15, 16, 17, 18, 19, 20, 21, 22, 23], "kicked_atoms": [79, 91], "direction_of_the_kick": [0, 0, 1], "moves_of_over_0.2_Å_by_the_end_of_the_trial_at_10.42_eV": {"O 43": [-0.04, -0.15, 0.16], "O 50": [0.07, 0.1, 0.21], "O 51": [-0.02, -0.06, 0.2], "O 52": [0.1, 0.19, -0.02], "O 53": [0.04, 0.2, -0.04], "O 54": [0.15, 0.05, -0.14], "O 55": [0.13, 0.13, -0.07], "Hf 62": [0.31, 0.23, 0.21], "Hf 63": [0.11, 0.13, 0.34], "O 64": [0.3, 0.15, 0.22], "O 65": [-0.2, 0.4, 0.23], "O 67": [-0.19, 0.2, 0.38], "O 68": [0.27, -0.17, -0.09], "O 69": [0.27, -0.23, -0.04], "O 70": [0.37, -0.08, 0.07], "O 72": [0.38, -0.23, 0.21], "O 73": [-0.29, -0.29, 0.03], "O 74": [0.15, 0.02, 0.22], "O 75": [-0.05, -0.13, 0.4], "O 76": [0.43, -0.36, -0.22], "O 77": [0.29, 0.24, 0.11], "Hf 78": [0.52, -0.14, 0.07], "Hf 79": [3.33, -2.06, 6.25], "Hf 80": [0.19, -0.04, 0.08], "Hf 81": [0.06, -0.3, 0.39], "Hf 82": [0.52, -0.5, -0.45], "Hf 83": [0.15, -0.14, 0.04], "Hf 84": [-0.34, 0.45, -0.06], "Hf 85": [0.5, -0.13, 0.35], "O 86": [0.41, -0.45, 0.37], "O 87": [0.25, -0.43, -0.08], "O 88": [-0.12, -0.56, 0.46], "O 89": [2.99, -2.68, 5.9], "Cl 90": [-0.1, -0.5, 0.24], "Cl 91": [0.96, -0.54, 3.21], "Cl 92": [0.08, 0.25, 1.07], "Cl 93": [0.64, -0.48, -0.31], "Cl 94": [0.39, -0.99, -0.01], "Cl 95": [0.65, -0.87, -0.26], "Cl 96": [-1.3, -0.24, 0.41], "Cl 97": [0.81, 0.08, 0.45], "Cl 98": [0.33, 0.09, -0.07], "Cl 99": [6.25, -2.44, 7.98], "Cl 100": [1.04, -0.32, -0.44], "Cl 101": [0.66, -0.05, 0.29]}}, "run_times": ["r²SCAN relaxation in VASP (102 atoms): 654 s on 32 vCPUs (AMD EPYC).", "single point in VASP (r²SCAN), 10 runs (98 to 102 atoms): 88 to 1,355 s each on 32 vCPUs (AMD EPYC, Intel Xeon).", "single points of a free atom or molecule in VASP, in several spin states (r²SCAN), 7 runs (2 to 4 atoms): 101 to 234 s each on 16 vCPUs (AMD EPYC, Intel Xeon).", "a leg of a r²SCAN trajectory in VASP, 20 runs (102 atoms): 583 to 5,570 s each on 32 vCPUs (AMD EPYC, Intel Xeon).", "single points in VASP (r²SCAN, r²SCAN+rVV10, PBEsol, RPBE), 2 runs (100 to 102 atoms): 175 to 925 s each on 32 vCPUs (AMD EPYC).", "single points of a free atom or molecule in VASP, in several spin states (r²SCAN, r²SCAN+rVV10, PBEsol, RPBE) (2 atoms): 152 s on 16 vCPUs (AMD EPYC).", "r²SCAN single point in VASP, with Bader's charges by critic2 (102 atoms): 142 s on 32 vCPUs (AMD EPYC).", "single points in VASP (r²SCAN, HSE06), 2 runs (100 to 102 atoms): 864 to 3,133 s each on 32 vCPUs (AMD EPYC).", "single points of a free atom or molecule in VASP, in several spin states (r²SCAN, HSE06) (2 atoms): 162 s on 16 vCPUs (Intel Xeon)."]}